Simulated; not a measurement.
{"property": "adsorption energy", "adsorbate": "CO", "adsorbate_name": "carbon monoxide", "adsorbate_formula": "CO", "surface": "bare rutile TiO₂(110)", "series": ["Adsorption of light diatomic gases on bare rutile TiO₂(110), changing the molecule", "Adsorption of CO on the bare (110) faces of rutile oxides, changing the metal", "Adsorption of CO on bare TiO₂ and SrTiO₃, changing the form and face", "Adsorption of CO on rutile TiO₂(110), changing how the surface is ended"], "definition": "The energy of the slab with one adsorbate, less those of the relaxed clean slab and the free adsorbate, so that a negative one means binding. It has no zero-point, thermal or spin–orbit term.", "method": "Plane-wave PAW DFT in our DFT code, with a dipole correction and Gaussian smearing of 0.01 eV, extrapolated to none. r²SCAN+rVV10 relaxed the slabs at a cutoff of 570 eV with a shifted 2×2 mesh. rev-vdW-DF2, RPBE-D3, HSE06-D3 and ωB97M-V are self-consistent single points on those structures, at 510 eV (570 for ωB97M-V). D3 is the dftd3 library's, with zero damping for RPBE and Becke–Johnson damping for HSE06. VASP 6.6.1 repeated the main single points at 600 eV, from two starts of the spins and with a free moment. The free adsorbate is in a box, at Γ. Our DFT code's cutoffs are the middle of a smooth edge, and its single points have its search for lower electronic states. The slab's runs have no spin, and that with the adsorbate was tested for a magnetic state.", "slab": "The slab was cut from the bulk crystal, with 3 trilayers, of which the lowest is held. Its back has split water, which stands in for the crystal below. Its cell has 78 O, 12 H and 36 Ti, and one adsorbate on one side, which is 0.87 per nm².", "search": "The learned potential PET-MAD with D3 proposed poses from 80 starts and 24 further moves. DFT took a few steps in 10 trials, and went on to relax 3. The search was for the whole molecule, and didn't look for its reactions, whose products may lie much lower. Starts were put in contact, so a barrier may lie between the gas and a structure here.", "known_errors": "Against 25 measured energies of small molecules on bare MgO, TiO₂ and ZnO, r²SCAN+rVV10 passed our check. It missed them by 0.12 eV on average (20% of their mean), always binding too strongly, and changes between like cases by 0.08 eV (23%). The other methods' errors in the energies were 9% in rev-vdW-DF2, 17% in RPBE-D3, 24% in HSE06-D3 and 19% in ωB97M-V. In 76 adsorptions of molecules on silicon and, less often, its oxide and nitride, mostly weak ones, the mean differences from our values corrected to CCSD(T) were 8% (0.05 eV) for r²SCAN+rVV10, 10% for rev-vdW-DF2, 12% for ωB97M-V, 15% for RPBE-D3 and 17% for HSE06-D3. In 70 random cases, two searches that were at least as thorough as this one differed by over 0.05 eV in five (by up to 1.2 eV, or about 50%), and in a sixth only one of them found a minimum with the molecule whole. So a lower structure is missed in a few per cent or more. In 25 cases, 1.3 to 2 times the area moved the energy by 0.02 eV on average (1%), and 0.19 at most. In 27 cases on nine crystalline faces, a slab half as thick again moved it by 0.01 eV on average (1%) and 0.08 at most, but on rutile TiO₂(110) the thickness moved it by up to 0.3 eV (12%).", "notes": ["Binding on this face swings with the number of layers. On the bare slab, split water is bound about 0.1 eV (8%) more strongly than the mean for six and seven layers, and NH₃ within 2% of it. The slab's highest filled level lies in its lower half, about 0.3 eV inside the upper half's gap."], "adsorption_energy_eV": {"r²SCAN+rVV10": -0.57, "rev-vdW-DF2": -0.5, "RPBE-D3": -0.4, "HSE06-D3": -0.57, "ωB97M-V": -0.52, "r²SCAN+rVV10 in VASP": -0.57}, "agreement": "The 5 functionals agree on the sign. They span 0.17 eV, or 30% of r²SCAN+rVV10's value.", "log10_of_the_desorption_rate_per_s": {"about": "Only an estimate, which takes the binding energy for the barrier. Its prefactor of 1e15 per second is assumed, and could be off by two or three powers of ten. Each 0.1 eV of error in the energy is about another, and r²SCAN+rVV10 mostly binds too strongly, so the true rate is probably higher, and may lie outside the range. A reaction may come first.", "150 °C": {"r²SCAN+rVV10": 8, "range_over_the_functionals": [8, 10]}, "300 °C": {"r²SCAN+rVV10": 10, "range_over_the_functionals": [10, 11]}}, "in_r²SCAN+rVV10": {"geometry": {"about": "A bond here is a distance within 0.4 Å of the sum of two covalent radii, or 0.3 Å with H.", "binding": "Its C is bonded to 1 Ti of the surface.", "bonds_to_the_surface": {"adsorbate C to surface Ti (which had bonds to 5 O)": {"ang": [2.41], "bond_index_ICOBI": [0.27]}}, "height_of_its_lowest_C_over_the_outermost_O_ang": 1.05, "its_most_changed_bonds_free_and_adsorbed_ang": {"C–O": [[1.126, 1.12]]}, "largest_move_in_the_slab_but_for_H_ang": {"Ti": 0.07}, "shortest_distance_to_its_periodic_images_ang": 10.97}, "parts_of_the_energy_eV": {"straining_the_slab": 0.07, "straining_the_adsorbate": 0.0, "joining_the_two_in_those_shapes": -0.64}, "rVV10's_term_within_the_whole_eV": -0.14, "bader_charges_e": {"net_on_the_adsorbate's_atoms": 0.03, "at_its_closest_bonds_before_and_after": {"adsorbate C": [1.21, 1.18], "surface Ti (which had bonds to 5 O)": [2.33, 2.34]}}, "dipole_of_the_free_adsorbate_debye": 0.18, "shift_of_the_vacuum_level_on_adsorption_eV": -0.27, "vibrations": {"about": "Harmonic and unscaled. The slab is fixed but for atoms bonded to the adsorbate (unless 6.5 or more times as heavy as their partner), so some modes are partly the slab's. The zero-point change is with all of it fixed. The adsorbed list has only modes with over 12% of their kinetic energy on the adsorbate. Modes against the surface are rough, and those under 100 cm⁻¹ aren't listed.", "free_per_cm": [2196], "adsorbed_per_cm": [2244, 304, 295, 252, 165], "change_of_zero_point_energy_on_adsorption_eV": 0.05}, "other_relaxed_structures": [{"binding": "Its O is bonded to 1 Ti of the surface.", "closest_bonds": ["adsorbate O to surface Ti (which had bonds to 5 O), 2.51 Å"], "energy_from_the_same_zero_eV": -0.3}, {"binding": "It has become CO2 (with O from the slab, with no bond to the surface). Within the slab 2 Ti–O bonds opened.", "moment_muB": 2.0, "energy_from_the_same_zero_eV": 0.02}], "structure": {"about": "In Å, from the slab's nearest atom, with z along the outward normal.", "cell_ang": [[10.972, 0.0, 0.0], [3.312, 10.46, 0.0], [0.0, 0.0, 27.0]], "adsorbate": ["C 0.02 -0.02 2.41", "O 0.03 -0.03 3.53"], "nearest_atoms_of_the_slab": ["Ti 0.00 0.00 0.00", "O 1.93 -0.11 0.22", "O -0.48 -1.87 0.22", "O 0.48 1.87 0.23", "O -1.93 0.10 0.23", "O 1.89 -2.59 1.37", "O -1.90 2.59 1.37", "Ti 2.39 1.75 -0.09", "Ti -2.39 -1.75 -0.09", "Ti 3.11 -1.75 0.30"]}}, "orbital_levels_from_the_vacuum_eV": {"about": "A thin slab's edges differ from a thick crystal's, and may be those of either face. An empty level within 1.2 eV of the vacuum is left out.", "r²SCAN+rVV10": {"clean_slab_over_the_whole_zone": {"highest_filled": -7.53, "lowest_empty": -5.3}, "free_adsorbate": {"highest_filled": -9.43, "lowest_empty": -1.61}, "clean_slab_on_the_mesh": {"highest_filled": -7.59, "lowest_empty": -5.22}, "with_the_adsorbate_on_the_mesh": {"highest_filled": -7.33, "lowest_empty": -4.95, "shares_of_those_on_the_adsorbate": [0.0, 0.0]}}, "HSE06": {"clean_slab_over_the_whole_zone": {"highest_filled": -8.26, "lowest_empty": -4.88}, "free_adsorbate": {"highest_filled": -10.32}, "clean_slab_on_the_mesh": {"highest_filled": -8.33, "lowest_empty": -4.82}, "with_the_adsorbate_on_the_mesh": {"highest_filled": -8.06, "lowest_empty": -4.55, "shares_of_those_on_the_adsorbate": [0.0, 0.0]}}}, "runs_below": "They are those on the slab with its adsorbate, and any that ran out of memory. The references' had like inputs, and are left out with their warnings. The first steps were stopped after six on purpose, which our DFT code can call a failure.", "run_times": ["search for poses with the learned potential PET-MAD-S 1.6.0 and D3 (128 atoms): 802 s on 16 vCPUs (AMD EPYC).", "r²SCAN+rVV10 first steps from several poses in our DFT code, 3 runs (128 atoms): 550 to 1,120 s each on 8 vCPUs (AMD EPYC).", "r²SCAN+rVV10 relaxation in our DFT code, 4 runs (128 atoms): 204 to 932 s each on 8 vCPUs (AMD EPYC).", "r²SCAN+rVV10 forces at displaced structures, for vibrations, in our DFT code (128 atoms): 1,368 s on 8 vCPUs (AMD EPYC).", "r²SCAN+rVV10 single point in our DFT code, 4 runs (128 atoms): 370 to 1,195 s each on 16 vCPUs (AMD EPYC).", "rev-vdW-DF2 and RPBE single points in our DFT code (128 atoms): 132 s on 8 vCPUs (Intel Xeon).", "HSE06 single point in our DFT code (128 atoms): 27 s on one H200.", "ωB97M-V single point in our DFT code (128 atoms): 54 s on one H200."]}